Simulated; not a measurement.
{"formula": "ScI3", "space_group": "R-3", "property": "point defect", "of": {"defect": "I vacancy"}, "method": {"name": "r²SCAN+rVV10 supercell at one k-point, searched from several starting structures in PBEsol, corrected for its size, and set against HSE06's band edges", "program": "VASP 6.6.1, with our DFT code for the band edges and the permittivity, and pydefect 0.10.1 for the correction", "known_error": "Seven anion vacancies' levels were 0.6 eV from measured ones on average; formation energies were 0.5 eV off for Schottky and Frenkel pairs, nearly all in halides, and a like calculation of neutral oxygen vacancies was 0.8 eV off."}, "notes": ["Charges from +1 to −1 were calculated, in a supercell of 48 atoms whose images lie 12.9 Å apart. There, at one mean-value k-point, away from Γ, VASP relaxed seven defect structures with PBEsol, and then, with r²SCAN+rVV10, the best at each charge that the defect held. A relaxation stops, often at its first step in the second functional, once it is predicted to gain under 4 meV more in the first or 8 meV in the second, and that gain is counted. One that runs out of steps may have up to 50 meV left. The size correction (after Kumagai and Oba) uses a static permittivity of 5.0 to 10.1 by axis.", "The remaining notes are on the crystal's structure and ground state.", "The gap of a halide in r²SCAN+rVV10 is typically 25 to 35% too narrow, by our tests.", "With spin–orbit coupling a gap in r²SCAN+rVV10 is usually too narrow, so it needn't be nearer the real one than the gap without."], "caution": "Some of these results are doubtful; see the notes after them.", "structure": {"cell": {"a": 7.173, "c": 20.402}, "sites": [["Sc", "6c", 0, 0, 0.1664], ["I", "18f", 0.0007, 0.3459, 0.4182]], "relaxed_in": "r²SCAN+rVV10", "starting_structure": "a calculated one from the Materials Cloud three-dimensional crystals database, as copied in the data set Massive Atomic Diversity"}, "values": {"host_band_gap_eV": 3.04, "stable_charges": [1, 0, -1], "transition_levels": [{"charges": "+1/0", "above_valence_band_eV": 2.29, "below_conduction_band_eV": 0.75, "kind": "electron localised at the defect"}, {"charges": "0/-1", "above_valence_band_eV": null, "below_conduction_band_eV": null}], "formation_energy_with_fermi_level_at_valence_band_top_eV": {"+1": -1.21, "0": 1.09, "-1": 3.73}, "formation_energy_with_fermi_level_in_mid_gap_eV": 0.32, "growth_for_these_energies": {"favours_the_defect": "most", "chemical_potentials_from_elements_at_0_K_eV": {"I": -1.81}, "in_equilibrium_with": ["solid Sc₁₂I₂₅ from the Materials Project"]}, "opposite_growth": {"chemical_potentials_from_elements_at_0_K_eV": {"I": -1.06}, "in_equilibrium_with": ["I₂ gas at 1000 K and 1 bar"], "adds_to_formation_energy_eV": 0.75}, "unpaired_electrons": {"+1": 0, "0": 1, "-1": 2}, "capture_of_a_carrier": {"charge_before": 0, "captures": "hole", "zero_phonon_line_eV": 2.29, "relaxation_energy_eV": 0.4, "mean_phonon_energy_meV": 23, "huang_rhys_factor": 17.0, "classical_barrier_to_nonradiative_capture_eV": 2.27, "emission_peak_if_radiative_eV": 1.9, "emission_width_at_300_K_eV": 0.35}}, "ground_state": {"method": "r²SCAN+rVV10", "program": "our DFT code", "energy_above_hull_meV_per_atom": 0, "magnetic_order": "none"}, "notes_on_the_results": {"notes": ["Aligned by the mean electrostatic potential, HSE06's valence-band top lies 0.31 eV below r²SCAN+rVV10's, and its conduction-band bottom 0.40 eV above r²SCAN+rVV10's, whose gap is 2.33 eV with the supercell's settings. These values leave out spin–orbit coupling, which narrows the ground state's gap by 0.35 eV. Unless it is said below, a deep level stays put while those edges move, so its depth changes by that edge's shift.", "At the level (+1/0) the electron is localised on a pair of Sc that were 4.01 Å apart. Its energy is taken from the orbital that it fills, in the distorted cell with that orbital empty, since r²SCAN would spread it out, and moves with the conduction-band bottom from r²SCAN to HSE06. The level (0/−1) isn't settled, since if the localised electron comes out too deep, it comes out too near the conduction band. The crossing (+1/−1) doesn't depend on that, and lies 2.47 eV above the valence-band top.", "At a charge of +1, its 2 nearest Sc (at first 2.88 Å away) move about 0.4 Å outwards. At a charge of −1, with two unpaired electrons and 91% of the atoms' spin on four Sc, its 2 nearest Sc (at first 2.88 Å away) move about 0.45 Å outwards. At a charge of 0 the defect has the localised electron. It is shared by two Sc, which close from 4.01 to 3.63 Å and hold 48% and 40% of its orbital.", "At a charge of 0 the defect can capture a hole from the valence-band top, which frees 2.29 eV. The atoms then move, by 3.4 amu^½ Å in mass-weighted distance, and give 0.40 eV to phonons, so the emission peaks at 1.90 eV. Of that relaxation, 0.13 eV is the correction for the cell's size, mostly for the ions' polarisation beyond it. The motion and its forces are only those within the cell. By the forces that set off that motion, the phonons' mean energy is 23 meV, and so the Huang–Rhys factor is 17. That makes the band 0.23 eV wide at half its height in the cold, and 0.35 eV at 300 K. The two states' parabolas cross 2.3 eV up, which is the classical barrier to capture without light. Any error in HSE06's gap passes into these energies. Stiff modes rule the phonons' mean energy, so the Huang–Rhys factor is a lower bound. In our tests in GaN, this method's emission peaks were 0.15 to 0.9 eV too low.", "By this method an electron also traps itself in the perfect crystal, by 0.18 eV, so no more than the rest of its depth binds it to the defect.", "These numbers aren't settled, and are only for information. Counted from the valence-band top, the runs put the level (0/−1) at 2.64 eV.", "I₂ is taken as no richer than at 1000 K and 1 bar, and all else is at 0 K. With the Fermi level less than 1.21 eV above the valence-band top its energy is below zero, so it would form until it had pushed the Fermi level back.", "The charge 0 is stable by only 0.17 eV, which is within this method's error, so it may not be stable at all. Each charge's spin was chosen at a k-point that splits degenerate levels, and in PBEsol unless another came close there, so a higher one may be the true one. HSE06 often makes so wide a gap too narrow, by a few tenths of an eV or, in the widest, by over 2 eV, so levels may lie further from one edge or both than is given, and one just inside the true gap may be missed. The edges' error also passes into the formation energies of charged states, and of those with a shallow or localised carrier."]}, "run_times": {"this_property": ["Our DFT code, r²SCAN single point, 2 runs (8 atoms): 8 s (50 k-points) and 11 s (162 k-points) on 4 vCPUs (AMD EPYC).", "Our DFT code, r²SCAN single point with band energies, 3 runs (8 atoms, 50 k-points): from 12 s (bands at 19 k-points) to 16 s (bands at 41 k-points) on 4 vCPUs (AMD EPYC), summing to 41 s.", "Our DFT code, HSE06 single point with band energies (8 atoms, 50 k-points, bands at 3 k-points): 2.4 min on 16 vCPUs (Intel Xeon).", "Our DFT code, r²SCAN single point with band energies (8 atoms, 4×4×4 k-mesh, bands at 4 k-points): 8 s on 4 vCPUs (Intel Xeon).", "Our DFT code, r²SCAN DFPT Γ-point phonons, permittivity and Born charges with their ground state (8 atoms, 4×4×4 k-mesh, further k-points of its own for the field's response): 45 s on 16 vCPUs (Intel Xeon).", "pydefect, finite-size charge corrections, 10 runs: 2 to 3 s each on 4 vCPUs, summing to 22 s.", "Its runs, timed or not, include those on the perfect crystal, and any on an element, but not those behind its hull of competing phases."]}}